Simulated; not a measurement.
{"fragment": "SiCl(CH3)2", "formula": "SiC2H6Cl", "face": "Ir(111)", "about": "Part of a network of reactions for the thermal atomic layer deposition of Ir on itself. The slab was cut from the crystal at rev-vdW-DF2's lattice (a = 3.859 Å), and is 11.1 Å thick, with its lowest 67% of atoms held. In rev-vdW-DF2's tests of this slab with Cl, CO and an adatom, a finer k-mesh than the energies' moved an energy of adsorption by up to 0.02 eV (1.0%), a wider cell (where the site was the same) by 0.05 eV (2.3%), and more held layers by 0.06 eV (2.9%), where the percentages are of those energies' mean size.", "method": "Plane-wave PAW DFT. rev-vdW-DF2 made the structures and vibrations, from starts that learned potentials proposed, and r²SCAN+rVV10, optB88-vdW and RPBE are single points on those structures. optB88-vdW is close kin to rev-vdW-DF2, so their agreement shows little, and RPBE has no dispersion, so it binds large fragments too weakly. A star marks what is adsorbed. Each fragment is alone in its cell on a clean face, where a film that grows is crowded and rough. Energies are electronic, with no zero-point energy unless they say so. The slab is Ir96, with its lowest 64 atoms held, in a cell of 1.03 nm² by 27.5 Å, with a dipole correction. Its k-mesh is 2×2 shifted for structures and 3×3 shifted for energies, which are extrapolated from a Gaussian smearing of 0.2 eV. Each energy had a search for lower electronic states. rev-vdW-DF2's also tested for a magnet, and the other methods have spin only where it found one. Free molecules and solids were relaxed in rev-vdW-DF2 too, in cells and meshes of their own, and each method has one cutoff for them and the slab. Atoms count as bonded within 1.22 times the sum of their covalent radii plus 0.1 Å, and hollows of different stacking aren't told apart. Wavenumbers are with the slab held still, so by the reduced mass the stretch of a bond to one of its atoms is too low, by up to about half where that atom is much the lighter.", "search": "The learned potential PET-MAD relaxed 112 starts, which were made by docking it at random sites. It then tried 64 changes to the lowest. Another learned potential relaxed 144 more starts. DFT relaxed 2 of the proposed structures.", "known_errors": ["Against 9 binding energies of H, O and small molecules on Ru, Rh and Ir, derived from measurements, the mean absolute error was 0.33 eV (29% of the mean size) in rev-vdW-DF2, 0.49 (43%) in r²SCAN+rVV10, 0.33 (29%) in optB88-vdW and 0.29 (25%) in RPBE. In rev-vdW-DF2, all of them were too strong. RPBE's error is mostly that of NH₃ and two alkanes, which it binds too weakly or not at all. In rev-vdW-DF2, 7 differences between them of over 0.2 eV (0.61 on average) were 25% off, and 100% had the right sign. So rev-vdW-DF2 missed our pass mark (0.2 eV and 25%, with differences under 50% off and 85% right in sign). Trends between faces are barely tested. No measured case had a halogen, a precursor or a large ligand, or was on Mo or a compound.", "A random 75 early fragments were searched again, about three times as hard and from another seed. In rev-vdW-DF2 that found a state over 0.1 eV lower (3% of a mean formation energy) in 6 of them, by at most 0.8 eV. The larger ones among them had had about 50 to 65 starts on PET-MAD, where later ones have 112."], "first_starts_that_became_something_else_on_PET-MAD": {"Si(CH3)2* + Cl*": 3}, "formation_energy_eV": {"reaction": "2 CH4(g) + SiH4(g) + HCl(g) → SiCl(CH3)2* + 3.5 H2(g)", "rev-vdW-DF2": -2.27, "r²SCAN+rVV10": -2.57, "optB88-vdW": -2.31, "RPBE": -0.85, "range": "1.72 eV, 86% of their mean size (0.30 eV without RPBE)", "signs": "agree"}, "in_rev-vdW-DF2": {"bonded": "Si to 1 Ir; Cl to 1 Ir", "bonds_to_the_slab_Å": {"Si5–Ir(s)": [2.33], "Cl10–Ir(s)": [2.48]}, "own_bonds_Å": {"C1–Si5": 1.88, "Si5–C6": 1.88, "Si5–Cl10": 2.25}, "bader_charge_e": 0.53, "bader_charges_e": {"C1": -0.72, "Si5": 2.41, "C6": -0.72, "Cl10": -0.58}, "work_function_eV": {"clean": 5.75, "with_it": 5.04}, "d_band_centre_of_the_bonded_atoms_when_clean_eV": -2.13, "largest_move_of_a_slab_atom_Å": 0.12, "wavenumbers_cm-1": "45 63 72 143 157 170 179 190 197 213 314 333 648 668 726 748 775 832 1224 1233 1384 1387 1392 1401 2929 2930 3004 3006 3018 3018", "poses_and_their_eV_above_it_on_the_structures_mesh": [["Si to 1 Ir; Cl to 1 Ir", 0.0], ["Cl to 1 Ir", 2.71]], "structure_Å": "C1 0.00 0.00 3.41; H2 -0.54 -0.85 2.98; H3 -0.68 0.87 3.40; H4 0.26 -0.23 4.45; Si5 1.54 0.41 2.42; C6 2.64 1.55 3.42; H7 2.71 1.22 4.46; H8 2.22 2.57 3.40; H9 3.66 1.61 2.99; Cl10 2.68 -1.53 2.54; Ir(s) 1.37 0.72 0.12; Ir(s) 2.75 -1.67 0.07"}, "run_times": ["a search for a fragment's poses with the learned potential PET-MAD (106 atoms): 531 s on 16 vCPUs (AMD EPYC).", "relaxations with a learned potential, and not DFT (106 atoms): 23 s on one shared H100.", "rev-vdW-DF2 relaxation of a slab, 3 runs (96 to 106 atoms): 58 to 219 s each on 16 vCPUs (AMD EPYC, Intel Xeon).", "rev-vdW-DF2 single point on a slab, with a search for lower electronic states, 3 runs (96 to 106 atoms): 30 to 596 s each on 16 vCPUs (AMD EPYC).", "r²SCAN+rVV10 single point on a slab, with a search for lower electronic states, 2 runs (96 to 106 atoms): 206 to 367 s each on 16 vCPUs (AMD EPYC, Intel Xeon).", "optB88-vdW single point on a slab, with a search for lower electronic states, 2 runs (96 to 106 atoms): 52 to 70 s each on 16 vCPUs (AMD EPYC).", "RPBE single point on a slab, with a search for lower electronic states, 2 runs (96 to 106 atoms): 39 to 126 s each on 16 vCPUs (AMD EPYC, Intel Xeon).", "rev-vdW-DF2 force constants of an adsorbate by finite differences in the DFT code, 2 runs (106 atoms): 1,045 to 1,385 s each on 16 vCPUs (AMD EPYC, Intel Xeon)."]}